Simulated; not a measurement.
{"formula": "Fe4Ni3Si", "space_group": "Immm", "property": "electric field gradients and quadrupole couplings", "method": {"name": "r²SCAN", "program": "our DFT code", "known_error": "In our tests on 74 crystals, none a known magnet or with a U, 83 quadrupole couplings lay typically 10% from the measured ones, but small ones can be far off, and in four salts with nearly degenerate d orbitals Fe's Mössbauer splittings were mostly 1.6 to 3 times too large."}, "notes": ["The gradients are for atoms at rest. Vzz is the tensor's principal value of largest size. A coupling is the size of eQVzz/h, for the isotope's tabulated quadrupole moment Q (Stone, IAEA, INDC(NDS)-0833, 2021). A site's number counts its element's sites in the structure's order.", "The gradients are those of the magnetic state, whose order, uneven filling of the orbitals or slight distortion can give a site a gradient or an asymmetry that the structure's symmetry forbids. Where it makes a site's atoms differ, the largest is given. An NQR line leaves out the hyperfine field of that order, which would split it.", "The remaining notes are on the crystal's structure and ground state.", "r²SCAN puts the magnetic metals Cr, Fe and Co too low in energy beside many of their compounds, so one that has been made can seem unstable, most of all where that element is among its competing phases.", "r²SCAN can give a metal moments that are too large, or that the real one lacks, and can choose the wrong order."], "caution": "Some of these results are doubtful; see the notes after them.", "values": {"sites": {"Fe1": {"Vzz_1e21_V_per_m2": 1.6, "asymmetry": 0.2}, "Fe2": {"Vzz_1e21_V_per_m2": 3.45, "asymmetry": 0.08}, "Ni1": {"Vzz_1e21_V_per_m2": 4.17, "asymmetry": 0.6, "Vzz_axis": "along a", "isotope": "61Ni", "quadrupole_coupling_size_MHz": 16.3, "highest_NQR_line_MHz": 8.65}, "Ni2": {"Vzz_1e21_V_per_m2": 2.65, "asymmetry": 0.38, "Vzz_axis": "along c", "isotope": "61Ni", "quadrupole_coupling_size_MHz": 10.4, "highest_NQR_line_MHz": 5.31}, "Si": {"Vzz_1e21_V_per_m2": -0.71, "asymmetry": 0.48}}}, "structure": {"cell": {"a": 3.69, "b": 3.318, "c": 14.836}, "sites": [["Fe", "4i", 0, 0, 0.2495], ["Fe", "4j", 0.5, 0, 0.3762], ["Ni", "2a", 0, 0, 0], ["Ni", "4j", 0.5, 0, 0.1178], ["Si", "2c", 0.5, 0.5, 0]], "relaxed_in": "r²SCAN", "starting_structure": "a calculated one from the Alexandria database"}, "ground_state": {"method": "r²SCAN", "program": "our DFT code", "energy_above_hull_meV_per_atom": 74, "magnetic_order": "ferromagnetic"}, "notes_on_the_results": {"notes": ["By Löwdin's projections, Ni1's d orbitals hold 8.83 electrons, and dxy + dx²−y² − (dxz + dyz)/2 − dz² is +0.10, with z along the axis of Vzz; Ni2's d orbitals hold 8.83 electrons, and dxy + dx²−y² − (dxz + dyz)/2 − dz² is +0.04, with z along the axis of Vzz. These counts move charge from anions to cations, so they compare only between sites with like neighbours, and to about 0.03 electron. A positive imbalance makes Vzz more positive, but uneven p orbitals, which aren't counted, often outweigh it.", "The gradient at Ni1 and Ni2 is less sure than the known error says. In our repeats of gradients over 0.3 × 10²¹ V/m² that passed our other checks, our DFT code's and VASP's sizes differed by over a quarter at 17 of 48 sites of Ni and 12 of 44 of Ir, against 4% of all others.", "At Fe1, Fe2 and Si, a coarser mesh of k-points may change the gradient by up to a quarter, or by 0.04 × 10²¹ V/m² where it is small."]}, "run_times": {"this_property": ["Our DFT code, r²SCAN single point with electric field gradients, 2 runs (8 atoms, spin-polarised): 85 s (2,160 k-points) and 1.7 min (4,320 k-points) on 16 vCPUs (Intel Xeon).", "Our DFT code, r²SCAN single point (8 atoms, 1,024 k-points, spin-polarised): 43 s on 16 vCPUs (Intel Xeon).", "Together these used 61 vCPU-minutes."]}}